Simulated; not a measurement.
{"formula": "HgZn2Te3", "space_group": "Cc", "property": "point defect", "of": {"defect": "Te vacancy", "site": ["Te", "4a", 0.1372, 0.0925, 0.3911]}, "method": {"name": "HSE06 supercell at one k-point, with the atoms held where r²SCAN+rVV10 left them after a search in PBEsol, and corrected for its size", "program": "VASP 6.6.1, with our DFT code for the band gap and the permittivities, and pydefect 0.10.1 for the correction", "known_error": "Seven anion vacancies' levels were 0.5 eV from measured ones on average."}, "notes": ["Charges from +2 to −2 were calculated, in a supercell of 48 atoms whose images lie 11.6 Å apart. There, at one mean-value k-point, away from Γ, VASP relaxed 17 defect structures with PBEsol, and then, with r²SCAN+rVV10, the best at each charge that the defect held. A relaxation stops, often at its first step in the second functional, once it is predicted to gain under 4 meV more in the first or 8 meV in the second, and that gain is counted. One that runs out of steps may have up to 50 meV left. The size correction (after Kumagai and Oba) uses a static permittivity of 13.3 to 13.6 by axis. Of three sites it is on the one that is lowest at a charge of +2, by 0.15 and 0.21 eV in PBEsol. Its other charges were started only there, and on another site its levels may differ.", "Only the nearest neighbours are listed, so longer bonds may be left out.", "The remaining notes are on the crystal's structure and ground state.", "Without spin–orbit coupling, a narrow gap in r²SCAN+rVV10 of a compound of Sb, Te, Hg or Tl can be too wide as well as too narrow.", "With spin–orbit coupling a gap in r²SCAN+rVV10 is usually too narrow, so it needn't be nearer the real one than the gap without."], "values": {"host_band_gap_eV": 1.44, "stable_charges": [2, 0, -2], "transition_levels": [{"charges": "+2/0", "above_valence_band_eV": 0.54, "below_conduction_band_eV": 0.89}, {"charges": "0/-2", "above_valence_band_eV": 1.06, "below_conduction_band_eV": 0.38}]}, "structure": {"cell": {"a": 7.609, "b": 13.22, "c": 7.603, "beta": 109.23}, "sites": [["Hg", "4a", 0, 0.0868, 0], ["Zn", "4a", 0.0021, 0.2538, 0.5027], ["Zn", "4a", 0.0018, 0.417, 0.0013], ["Te", "4a", 0.1088, 0.418, 0.3689], ["Te", "4a", 0.1344, 0.2604, 0.871], ["Te", "4a", 0.1372, 0.0925, 0.3911]], "relaxed_in": "r²SCAN+rVV10", "starting_structure": "a calculated one from the Alexandria database"}, "ground_state": {"method": "r²SCAN+rVV10", "program": "our DFT code", "energy_above_hull_meV_per_atom": 4, "magnetic_order": "none"}, "notes_on_the_results": {"notes": ["VASP then ran HSE06 on six of the defect's structures and on the perfect cell, with the atoms held. Those are the states that were stable in r²SCAN or might become so, and the hybrid hasn't tested any other charge. The valence-band top is the perfect cell's highest level, moved by r²SCAN's step from its k-point to the true top, and the gap of 1.4 eV is HSE06's by our DFT code. These values leave out spin–orbit coupling, which narrows the ground state's gap by 0.26 eV.", "As the Fermi level rises through the gap, the defect's charge goes from +2 to 0, then −2. (+2/0) lies 0.54 eV above the valence-band top and 0.89 eV below the conduction-band bottom. It takes more than one electron at once (negative U), and there the charge +1 lies 0.57 eV higher. (0/−2) lies 1.06 eV above the valence-band top and 0.38 eV below the conduction-band bottom. It takes more than one electron at once (negative U), and there the charge −1 lies 0.21 eV higher.", "Counting from the valence-band top, the study from r²SCAN+rVV10's energies, in the same gap, has (+2/0) at 0.34 eV; (0/−2) at 0.85 eV.", "At a charge of +2, its 2 nearest Zn (at first 2.63 Å away) move about 0.6 Å outwards, and its 2 nearest Hg (at first 2.82 Å away) move about 0.6 Å outwards. At a charge of 0, one Hg atom nearby moves 1.0 Å towards the site, and then has 1 Hg at 2.75 Å and 3 Te at 3.06 to 3.13 Å, while one other Hg atom moves 0.9 Å towards the site. At a charge of −2, one Hg atom nearby moves 2.0 Å towards the site, and then has 1 Zn at 2.59 Å and 1 Hg at 2.99 Å, while one other Hg atom moves 1.6 Å towards the site."]}, "run_times": {"this_property": ["Our DFT code, r²SCAN single point, 2 runs (12 atoms): 9 s (3×3×3 k-mesh) and 48 s (5×5×5 k-mesh) on 4 vCPUs.", "Our DFT code, r²SCAN single point with band energies (12 atoms, 4×4×4 k-mesh, bands at 94 k-points): 43 s on 4 vCPUs (Intel Xeon 6975P-C).", "Our DFT code, r²SCAN single point with band energies (12 atoms, 4×4×4 k-mesh, bands at 5 k-points): 3 s on one H100 GPU.", "Our DFT code, HSE06 single point (12 atoms, 36 k-points): 3.5 min on 16 vCPUs (Intel Xeon).", "Our DFT code, r²SCAN single point with band energies (12 atoms, 4×4×4 k-mesh, bands at 4 k-points): 14 s on 4 vCPUs (AMD EPYC 9R45).", "Our DFT code, r²SCAN DFPT Γ-point phonons, permittivity and Born charges with their ground state (12 atoms, 4×4×4 k-mesh, further k-points of its own for the field's response): 18 min on 4 vCPUs (Intel Xeon 6975P-C).", "pydefect, finite-size charge corrections, 26 runs: 2 to 3 s each on 4 vCPUs, summing to 58 s.", "Its runs, timed or not, include those on the perfect crystal, and the semilocal search for the defect's structures."]}}